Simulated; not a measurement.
{"formula": "C18H8B2N4O4", "space_group": "P-1", "property": "relaxed structure and formation energy", "method": {"name": "r²SCAN+rVV10", "program": "dft", "known_error": "On molecular and organic crystals with hydrogen in our tests, none with a Hubbard U, it put 14 formation energies 0.1 eV per atom below their measured enthalpies, and made volumes 5% too small, on average. Its competing phases and elements may have used any of our builds. Put on one zero, their energies agreed within 0.13 meV per atom in nine of ten, but about one magnetic run in fifty ended in another state."}, "notes": ["The hull is built from a list of measured and predicted phases of these elements, in the same method. Most of those were relaxed by a learned potential and then loosely by DFT, which in a few left the potential's cell as it was.", "The formation energy leaves out zero-point energy, which matters with so much hydrogen.", "The cohesive energy is relative to free atoms, and not to free molecules.", "An organic compound can lie far above the hull and still keep, since its bonds change only over high barriers.", "The groups are judged by their atoms' distances, and leave out bonds to metals.", "A label such as C1 counts that element's sites, in the structure's order.", "The formation energy is relative to graphite, H₂ molecules, α-rhombohedral B, O₂ molecules and N₂ molecules.", "Our list of phases has no other structure of this formula, so none was compared."], "caution": "Some of these results are doubtful; see the notes after them.", "values": {"formation_energy_eV_per_atom": -0.1, "energy_above_hull_meV_per_atom": 457, "cohesive_energy_eV_per_atom": 5.67, "band_gap_eV": 0.54, "gap_is_direct": false, "least_direct_gap_eV": 0.88, "density_g_per_cm3": 1.55, "volume_Å3_per_atom": 10.92, "magnetic_order": "none", "covalent_groups_of_non_metals_per_formula_unit": {"C6N4": 1, "C12H8B2O4": 1}, "dimensions_of_bonding": 0, "is_polar": false, "nearest_neighbours_Å": {"C–H": 1.08, "C–N": 1.16, "C–O": 1.37, "C–C": 1.38, "B–O": 1.39}, "neighbours": {"C1 and C9": "1 N at 1.16 Å and 1 C at 1.42 Å (N–C–C 178°)", "C2": "3 C (1 at 1.38 and 2 at 1.42 Å)", "C3, C6, C7 and C8": "1 H at 1.08 Å and 2 C at 1.38 to 1.40 Å (C–C–C 116 to 122°)", "C4 and C5": "1 O at 1.37 Å and 2 C at 1.38 to 1.39 Å", "H1, H2, H3 and H4": "1 C at 1.08 Å", "B": "2 O at 1.39 Å (111° apart) and 1 B at 1.67 Å", "O1 and O2": "1 C at 1.37 Å and 1 B at 1.39 Å (C–O–B 106°)", "N1 and N2": "1 C at 1.16 Å"}, "lowest_mixture_of_other_formulas": [{"formula": "C", "share_of_atoms": 0.458}, {"formula": "NH4B3O5", "space_group": "C2/c", "share_of_atoms": 0.241, "formation_energy_eV_per_atom": -1.793, "structure_is_from": "the Materials Project"}, {"formula": "C3H6N6", "space_group": "P2_1/c", "share_of_atoms": 0.162, "formation_energy_eV_per_atom": -0.23}, {"formula": "NH4CH2O2N", "space_group": "Ibam", "share_of_atoms": 0.102, "formation_energy_eV_per_atom": -0.731, "structure_is_from": "the Materials Project"}, {"formula": "NH3", "space_group": "P2_13", "share_of_atoms": 0.037, "formation_energy_eV_per_atom": -0.365, "structure_is_from": "the Materials Project"}], "energy_above_that_mixture_meV_per_atom": 457}, "measured": ["Measured at 173 K: a = 5.962 Å, b = 6.024 Å, c = 12.686 Å, α = 97.88°, β = 97.66° and γ = 108.91° (Marder et al., Journal of the Chemical Society, Dalton Transactions, 1999; COD 7702381). The relaxed volume is 6.2% smaller. In the measured cell, the relaxed fractional coordinates put every atom but H within 0.13 Å of its measured place, and every H within 0.28 Å. A measured place of H is often rough, above all where it was found with X-rays, which hardly see H and put it too near the atom that it is bonded to.", "Measured: volume 11.64 Å³/atom (173 K, diffraction)."], "structure": {"cell": {"a": 5.755, "b": 5.941, "c": 12.451, "alpha": 100.1, "beta": 95.9, "gamma": 107.95}, "sites": [["C", "2i", 0.0434, 0.2751, 0.0818], ["C", "2i", 0.068, 0.6036, 0.985], ["C", "2i", 0.1336, 0.3905, 0.7473], ["C", "2i", 0.1292, 0.6951, 0.6497], ["C", "2i", 0.1246, 0.4181, 0.3867], ["C", "2i", 0.1216, 0.7234, 0.2895], ["C", "2i", 0.2652, 0.604, 0.7172], ["C", "2i", 0.257, 0.6292, 0.3579], ["C", "2i", 0.3246, 0.7105, 0.027], ["H", "2i", 0.232, 0.3072, 0.798], ["H", "2i", 0.2153, 0.8896, 0.2646], ["H", "2i", 0.4628, 0.6911, 0.7445], ["H", "2i", 0.4529, 0.7179, 0.3882], ["B", "2i", -0.0007, 0.1007, 0.4607], ["O", "2i", 0.2095, 0.8945, 0.6049], ["O", "2i", 0.2075, 0.2913, 0.4547], ["N", "2i", 0.1323, 0.1695, 0.1332], ["N", "2i", 0.467, 0.2044, 0.9365]], "relaxed_in": "r²SCAN+rVV10", "before_relaxation": {"source": "a measured one from the Crystallography Open Database", "space_group": "P-1", "cell": {"a": 5.962, "b": 6.024, "c": 12.686, "alpha": 97.88, "beta": 97.66, "gamma": 108.91}, "sites": [["C", "2i", 0.0452, 0.2721, 0.0806], ["C", "2i", 0.0659, 0.6035, 0.9866], ["C", "2i", 0.111, 0.3771, 0.7443], ["C", "2i", 0.1149, 0.6838, 0.6477], ["C", "2i", 0.1307, 0.4237, 0.3894], ["C", "2i", 0.1364, 0.7307, 0.2928], ["C", "2i", 0.2449, 0.5896, 0.7155], ["C", "2i", 0.264, 0.6327, 0.3613], ["C", "2i", 0.3211, 0.7075, 0.0287], ["H", "2i", 0.1917, 0.3041, 0.7907], ["H", "2i", 0.2205, 0.8747, 0.2708], ["H", "2i", 0.4141, 0.6641, 0.7409], ["H", "2i", 0.4331, 0.7059, 0.3872], ["B", "2i", 0.0023, 0.1042, 0.4618], ["O", "2i", 0.1999, 0.8863, 0.6038], ["O", "2i", 0.2079, 0.2916, 0.4577], ["N", "2i", 0.1306, 0.167, 0.1307], ["N", "2i", 0.4764, 0.2109, 0.9386]]}}, "notes_on_the_results": {"notes": ["DFT reaches this structure both by itself and after a learned potential has taken the relaxation's first steps. No distortion of lower symmetry was looked for, except any that an order of spins or orbitals brings, so the crystal may be unstable against one.", "With a gap as narrow as this crystal's, r²SCAN+rVV10 can put the wrong valley lowest, as it does in Ge.", "Its volume ends 6% smaller than in the measured structure from which it began. The calculation leaves out thermal and zero-point expansion.", "The strongest bonds, judged by their lengths, form separate C₁₂H₈B₂O₄ and C₆N₄ groups, and the shortest contact between those is H–N at 2.36 Å. Between atoms other than H it is C–B at 3.11 Å.", "No moments survive from a start with parallel spins.", "The band gap is indirect, from the zone-boundary point k = (0, 0, 0.5) to the zone-boundary point k = (0.5, −0.5, 0). The least direct gap lies at the zone-boundary point k = (0.5, 0, −0.5). Here k is in the reciprocal axes of the conventional cell.", "In our tests on crystals of molecules, so narrow a gap in r²SCAN+rVV10 was typically 25 to 40% narrower than HSE06's, which may itself be too narrow."]}, "run_times": {"relaxation_and_ground_state": ["The learned potential PET-MAD, first guess at the structure, which DFT may not use (36 atoms): 17 s on 4 vCPUs (Intel Xeon).", "r²SCAN+rVV10 single point, 2 runs (36 atoms, spin-polarised): 9 s (24 k-points) and 10 s (30 k-points) on 16 vCPUs (AMD EPYC).", "r²SCAN+rVV10 relaxation, 5 runs (36 atoms): from 12 s (50 k-points, 2 steps) to 33 s (120 k-points, 2 steps) on 16 vCPUs, summing to 1.8 min.", "r²SCAN+rVV10 single point with band energies, 2 runs (36 atoms, 72 k-points): 14 s (bands at 66 k-points) and 25 s (bands at 193 k-points) on 16 vCPUs.", "Together these used 45 vCPU-minutes."]}}